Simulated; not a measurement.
{"formula": "ZrCo3", "space_group": "R-3m", "property": "Bader charges", "method": {"name": "r²SCAN, with Bader's analysis of the density", "program": "our DFT code", "known_error": "In our tests on over 100 crystals, our DFT code's and VASP's mean charges of an element differed by 0.01 e in the median, and by about 0.3 e at most, in perchlorates, where our DFT code's match a calculation with all the electrons."}, "notes": ["Sites are numbered by element in the order of the structure's list, and are given only where an element's atoms differ by 0.05 e or more.", "A Bader charge is not an oxidation state: in a salt it's usually smaller, and in an alloy it also counts how the atoms share the space.", "Our own script averages the atoms' charges, and gives any maximum of the density on a bond between two like atoms of a non-metal or metalloid to those atoms.", "Electrons between the atoms, as in an electride, count as an atom's unless the density has a maximum there.", "The remaining notes are on the crystal's structure and ground state.", "r²SCAN puts the magnetic metals Cr, Fe and Co too low in energy beside many of their compounds, so one that has been made can seem unstable, most of all where that element is among its competing phases.", "r²SCAN can give a metal moments that are too large, or that the real one lacks, and can choose the wrong order."], "structure": {"cell": {"a": 4.833, "c": 23.769}, "sites": [["Zr", "3a", 0, 0, 0], ["Zr", "6c", 0, 0, 0.1401], ["Co", "3b", 0, 0, 0.5], ["Co", "6c", 0, 0, 0.3308], ["Co", "18h", 0.1682, 0.8318, 0.2502]], "relaxed_in": "r²SCAN", "starting_structure": "a calculated one from the Alexandria database"}, "values": {"mean_charges_e": {"Zr": 1.51, "Co": -0.5}, "charges_of_unlike_sites_e": {"Zr1": 1.62, "Zr2": 1.45, "Co1": -0.63, "Co2": -0.38, "Co3": -0.52}, "mean_basin_volumes_Å3": {"Zr": 13.7, "Co": 13.2}}, "ground_state": {"method": "r²SCAN", "program": "our DFT code", "energy_above_hull_meV_per_atom": 49, "magnetic_order": "ferromagnetic"}, "run_times": {"this_property": ["Our DFT code, r²SCAN single point with Bader charges (12 atoms, 784 k-points, spin-polarised): 54 s on 16 vCPUs (AMD EPYC)."]}}